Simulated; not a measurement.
{"formula": "Ba6RhP2Cl3", "space_group": "C2/m", "property": "spin–orbit splittings at the band edges", "method": {"name": "r²SCAN with spin–orbit coupling", "program": "dft", "known_error": "In our tests on 11 semiconductors with no atom heavier than tellurium, r²SCAN's split-off energies were typically 5% under the measured ones (in Carrier and Wei, arXiv:cond-mat/0403409), while its gaps are usually too narrow, and its spin splittings have had only one test against measurement (Sakano et al., arXiv:1205.3005)."}, "notes": ["The bands, and so the gap, were made self-consistent with spin–orbit coupling, with no atom moved.", "The crystal has an inversion, which with time reversal keeps every level twofold, so no band's spins are split.", "Coordinates of k are in the reciprocal axes of the conventional cell.", "The remaining notes are on the crystal's structure and ground state.", "In our tests on compounds of Rh, Ir, Pd, Pt or Au with oxygen or a halogen, the gap in r²SCAN+rVV10 was typically 30 to 50% narrower than HSE06's, which may itself be too wide."], "values": {"r²SCAN_gap_without_the_coupling_eV": 1.81, "r²SCAN_gap_with_the_coupling_eV": 1.8, "valence_top_at": "near k = (0.25, 0.58, −0.25)", "conduction_bottom_at": "near k = (0.46, 0.04, 0.33)", "valence_spin_splitting_meV": 0, "valence_spin_splitting_coefficient_α_eV_Å": 0, "conduction_spin_splitting_meV": 0, "conduction_spin_splitting_coefficient_α_eV_Å": 0}, "structure": {"cell": {"a": 7.916, "b": 13.711, "c": 7.948, "beta": 109.4}, "sites": [["Ba", "4i", 0.2504, 0, 0.7789], ["Ba", "8j", 0.2364, 0.1623, 0.2223], ["Rh", "2a", 0, 0, 0], ["P", "4g", 0, 0.3333, 0], ["Cl", "2d", 0, 0.5, 0.5], ["Cl", "4h", 0, 0.1678, 0.5]], "relaxed_in": "r²SCAN+rVV10", "starting_structure": "a calculated one from the Alexandria database"}, "ground_state": {"method": "r²SCAN+rVV10", "program": "dft", "energy_above_hull_meV_per_atom": 0, "magnetic_order": "none"}, "notes_on_the_results": {"notes": ["Without the coupling, neither edge is a threefold level that lies clear of the other bands, so no split-off energy is given."]}, "run_times": {"this_property": ["r²SCAN single point, 2 runs (12 atoms): 19 s (3×3×3 k-mesh) and 38 s (96 k-points) on 4 vCPUs (Intel Xeon).", "r²SCAN single point with band energies, 2 runs (12 atoms, 3×3×3 k-mesh): 21 s (bands at 80 k-points) and 23 s (bands at 67 k-points) on 16 vCPUs (Intel Xeon).", "r²SCAN+SOC single point with band energies (12 atoms, 3×3×3 k-mesh, with a search for the band edges over many further k-points): 33 s on 16 vCPUs (Intel Xeon).", "Together these used 24 vCPU-minutes."]}}